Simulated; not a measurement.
{"formula": "LaNpCl6", "space_group": "P-6", "property": "electric field gradients and quadrupole couplings", "method": {"name": "r²SCAN+U (U = 1 eV on Np)", "program": "dft", "known_error": "In our tests on 74 crystals, none a known magnet or with a U, 83 quadrupole couplings lay typically 10% from the measured ones, but small ones can be far off, and in four salts with nearly degenerate d orbitals Fe's Mössbauer splittings were mostly 1.6 to 3 times too large."}, "notes": ["The gradients are for atoms at rest. Vzz is the tensor's principal value of largest size. A coupling is the size of eQVzz/h, for the isotope's tabulated quadrupole moment Q (Stone, IAEA, INDC(NDS)-0833, 2021). A site's number counts its element's sites in the structure's order.", "Spin–orbit coupling is left out, which can move the gradients at and beside Np. In our tests it moved some heavy elements' by next to nothing, and Bi's in Bi₂Se₃ by over half.", "The gradients are those of the magnetic state, whose order, uneven filling of the orbitals or slight distortion can give a site a gradient or an asymmetry that the structure's symmetry forbids. Where it makes a site's atoms differ, the largest is given. An NQR line leaves out the hyperfine field of that order, which would split it.", "The remaining notes are on the crystal's structure and ground state.", "The ground state's moments on neptunium are the spins alone, without the orbital moments that spin–orbit coupling brings. The real moments on neptunium, and their order, may be quite different, or they may vanish.", "With spin–orbit coupling a gap in r²SCAN+U is usually too narrow, so it needn't be nearer the real one than the gap without.", "r²SCAN+U can choose the wrong magnetic order, or give one to a crystal that really has none."], "caution": "The crystal's structure or ground state is in some doubt; see the notes after the results.", "structure": {"cell": {"a": 7.511, "c": 4.343}, "sites": [["La", "1a", 0, 0, 0], ["Np", "1d", "1/3", "2/3", 0.5], ["Cl", "3j", 0.0575, 0.4219, 0], ["Cl", "3k", 0.2785, 0.2505, 0.5]], "relaxed_in": "r²SCAN+U (U = 1 eV on Np)", "starting_structure": "a calculated one from the Open Quantum Materials Database"}, "values": {"sites": {"La": {"Vzz_1e21_V_per_m2": -3.28, "asymmetry": 0.0, "isotope": "139La", "quadrupole_coupling_size_MHz": 16.3, "highest_NQR_line_MHz": 3.5}, "Np": {"Vzz_1e21_V_per_m2": null}, "Cl1": {"Vzz_1e21_V_per_m2": -4.73, "asymmetry": 0.31, "Vzz_axis": "at right angles to c", "isotope": "35Cl", "quadrupole_coupling_size_MHz": 9.35, "highest_NQR_line_MHz": 4.75}, "Cl2": {"Vzz_1e21_V_per_m2": -4.22, "asymmetry": 0.75, "Vzz_axis": "at right angles to c", "isotope": "35Cl", "quadrupole_coupling_size_MHz": 8.34, "highest_NQR_line_MHz": 4.54}}}, "ground_state": {"method": "r²SCAN+U", "program": "dft", "energy_above_hull_meV_per_atom": 1, "magnetic_order": "ferromagnetic", "kind_of_order_is_decided_in_this_method": false}, "notes_on_the_results": {"notes": ["In 10²¹ V/m², Vzz comes out as −8.61 (asymmetry 0.00) at Np. That isn't given as a value, since the f shell may be partly filled, and this calculation can't be relied on for which of its orbitals are filled.", "By Löwdin's projections, Cl1's p orbital along the axis of Vzz holds 1.86 electrons, and the two across it 1.78 each on average; Cl2's p orbital along the axis of Vzz holds 1.86 electrons, and the two across it 1.78 each on average. These counts move charge from anions to cations, so they compare only between sites with like neighbours, and to about 0.03 electron. In our tests an imbalance of under 0.2 electron followed the gradient poorly.", "The remaining notes are on the crystal's structure and ground state.", "The magnetic order is undecided, since the lowest states are too close to rank with confidence.", "The gap depends on the order: in r²SCAN+U and on the same k-points, another state, with opposed spins and no net moment, has a gap that is 0.13 eV wider.", "An order of the f orbitals shifts atoms by up to 0.02 Å, which is averaged out in the structure that is given.", "The electrons with a U may settle in several states, and this is the lowest that a search found in this cell."]}, "run_times": {"this_property": ["r²SCAN+U single point with electric field gradients (8 atoms, 288 k-points, spin-polarised): 57 s on 16 vCPUs (Intel Xeon).", "r²SCAN+U single point (8 atoms, 288 k-points, spin-polarised): 42 s on 16 vCPUs (Intel Xeon).", "Together these used 26 vCPU-minutes."]}}